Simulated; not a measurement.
{"film": "amorphous In–Ga–Zn oxide (In:Ga:Zn = 2:1:2)", "defect": "one added H", "method": "Plane-wave PAW DFT in VASP 6.6.1, with the potentials In_d, Ga_d_GW, Zn, O and H, at 450 eV, in a periodic amorphous cell of about 72 metal atoms, made self-consistent at the one k-point (¼, ¼, ¼). Each run begins with a rough one in PBEsol, which in a charged cell gives a BRMIX warning, as it starts from neutral atoms. Every run is a single point at a structure that r²SCAN relaxed in our DFT code, in a cell that a learned potential had quenched. A defect's structure is a minimum from a search about one site. It needn't be the lowest there, nor its charge the stable one. The cell has one defect for about 100 O, and a uniform background cancels any charge. Its O are matched to the perfect film's by the least movement, which also names any vacant site, and a distance from the defect is from the nearest of that site and its H. The O K edge is the absorption of X-rays by one O's 1s electron, in the dipole approximation, as the mean of three polarisations. The cell is made self-consistent, without spin, with a whole 1s electron or half of one taken from that O and from the cell, in the meta-GGA r²SCAN or LAK. With that density held, the empty levels are found at four special k-points. A line's energy is its level, plus the cost in total energy of the whole hole in the same functional, plus one constant for each method, which puts crystalline ZnO's highest peak at 537.6 eV, the median of seven published spectra, which span 1.1 eV. Lines are Gaussians, 1 eV wide at half height, and there are no vibrations or excitations of a second electron. Everything is for 528 to 548 eV. The edge is where the cross-section first reaches 0.25 Mb, the mean energy is weighted by it, and a peak is a maximum that stands out by 3% of the highest. An initial-state shift is the depth of r²SCAN's 1s level with no hole, less the mean in the perfect cell. For that, the levels of the half of the atoms that lie furthest from the defect are aligned with the perfect cell's. The O is the hydroxyl's, or at a vacancy the one within 4 Å whose level the vacancy changes most, up or down. It's compared with the O at the same site of the perfect film. A film's spectrum would be the mean over all its O. The initial-state shifts aren't corrected for the charged defect's periodic images or background. In, Ga and Zn count as bonded to O within 2.65, 2.35 and 2.5 Å, and to H within 2.45, 2.2 and 2.25, and H to O within 1.3.", "film's_making": "The film is modelled by 7 cubic, periodic and stoichiometric cells of 161 atoms, with no surface and no hydrogen of their own. A learned potential cooled each from a melt, at 10 K/ps from 1,900 to 700 K, at no pressure. 1 more of this film's cells was dropped for beginning to crystallise. r²SCAN relaxed the cells to zero pressure, though a cube keeps a shear stress of about 1 GPa, and aged them: it put a vacancy (neutral, and +2) or a proton at each O, or a hydride beside each metal atom, relaxed, undid that and relaxed again, and kept any form that was over 0.04 eV lower with no O–O or metal–metal bond. A wider search can still find lower ones. A sputtered or ALD film isn't made so, and its structure may differ.", "known_errors": "At three sites in r²SCAN with a whole hole, a 3×3×3 mesh in place of the four k-points changed the cross-section by 1% on average, and moved the edge and peaks by at most 0.1 eV, though a faint peak can come or go. No larger cell was tried, and no second code has repeated a spectrum.", "lab_check": "Six measured peaks of crystalline β-Ga₂O₃, In₂O₃ and Mg(OH)₂ were compared with our nearest ones. On the scale that we had fixed beforehand, from the highest peaks of ZnO and MgO, r²SCAN's with a whole hole were 1.0 eV off on average, or 30% of the peaks' spacing, which misses our bar of 15%. That matched different peaks of MgO, so after seeing the spectra we set the scale here on ZnO alone. On it the miss is 0.5 eV (15%) with a whole hole in either functional, which is no fresh test. Half a hole does as well on the oxides, but gives no separate first peak in the hydroxide. The heights weren't checked, and we found no measured spectrum of a film like these or of a defect.", "series": "O K edges: added H atoms in amorphous In–Ga–Zn oxide (In:Ga:Zn = 2:1:2)", "cell": {"name": "cell 6, site 78", "atoms_with_no_defect": "In28 Ga14 Zn28 O91", "side_Å": 12.82, "film's_density_g/cm³": 6.03}, "charge": "+1", "hydrogen_is": "a hydroxyl", "atoms_within_4_Å_of_the_defect_or_described_below,_by_their_numbers_in_this_cell,_xyz_in_Å": "H 161: 0.00 0.00 0.00; O 152: 0.72 0.57 -0.31; Zn 68: 0.07 0.70 -2.27; O 71: -1.35 -1.97 -0.59; O 84: 0.37 -1.42 2.11; O 141: -1.82 0.58 -1.78; In 20: -1.63 -1.53 1.45; In 5: 2.40 -0.89 -0.75; In 10: 0.42 2.59 0.88; Zn 69: 1.64 0.13 2.36; O 93: -2.59 0.30 1.28; O 129: 0.37 1.53 2.62; Zn 59: -2.65 1.59 -0.21; O 122: 1.47 -2.84 -0.71; O 78: 1.82 -0.32 -2.76; O 70: 3.05 -0.48 1.26; O 135: -1.61 3.05 0.48; Zn 56: -2.77 -1.37 -1.72; Ga 28: -0.26 -3.46 -0.78; O 105: 1.16 3.59 -0.74", "O": "atom 152", "is": "a hydroxyl's O", "neighbours_(and_how_many_O_each_metal_has)": "Zn at 2.07 Å (4 O), In at 2.27 Å (6 O), In at 2.37 Å (6 O); H at 0.970 Å", "from_the_defect_Å": 0.97, "in_the_perfect_film": "Zn at 1.99 Å (4 O), In at 2.18 Å (4 O), In at 2.24 Å (5 O), In at 2.31 Å (6 O)", "moved_from_there_Å": 0.21, "initial-state_shift_in_r²SCAN_eV": 0.96, "of_which_the_change_from_the_perfect_film_eV": 0.82, "absorption_in_the_perfect_film": {"cross-section_in_Mb_at_every_0.5_eV_from_528_eV": {"r²SCAN, whole hole": "0.00 0.00 0.00 0.00 0.00 0.02 0.06 0.16 0.36 0.69 0.97 1.00 0.86 0.76 0.78 0.88 0.93 0.88 0.85 0.87 0.83 0.71 0.60 0.53 0.48 0.44 0.36 0.27 0.21 0.19 0.21 0.24 0.26 0.25 0.26 0.26 0.30 0.36 0.39 0.40 0.38", "r²SCAN, half a hole": "0.00 0.00 0.00 0.00 0.02 0.05 0.11 0.22 0.42 0.72 0.89 0.93 0.89 0.82 0.84 0.99 1.11 1.09 1.08 1.09 1.06 0.92 0.81 0.76 0.72 0.60 0.44 0.31 0.26 0.26 0.28 0.30 0.30 0.29 0.28 0.30 0.37 0.41 0.42 0.41 0.40", "LAK, whole hole": "0.00 0.00 0.00 0.00 0.00 0.02 0.07 0.17 0.37 0.68 0.94 0.94 0.82 0.77 0.85 0.94 0.93 0.83 0.77 0.79 0.78 0.68 0.56 0.50 0.47 0.43 0.35 0.27 0.21 0.20 0.22 0.24 0.24 0.24 0.25 0.26 0.30 0.36 0.39 0.40 0.37"}, "peaks_in_eV_(and_Mb)": {"r²SCAN, whole hole": "533.3 (1.02), 536.0 (0.93)", "r²SCAN, half a hole": "533.4 (0.93), 536.1 (1.12)", "LAK, whole hole": "533.2 (0.97), 535.7 (0.95)"}, "edge_eV": {"r²SCAN, whole hole": 531.77, "r²SCAN, half a hole": 531.6, "LAK, whole hole": 531.74}, "mean_energy_eV": {"r²SCAN, whole hole": 537.99, "r²SCAN, half a hole": 538.11, "LAK, whole hole": 537.97}}, "absorption_with_the_defect": {"cross-section_in_Mb_at_every_0.5_eV_from_528_eV": {"r²SCAN, whole hole": "0.00 0.00 0.00 0.00 0.00 0.00 0.00 0.00 0.01 0.04 0.11 0.23 0.51 0.98 1.32 1.30 1.20 1.21 1.10 0.91 0.73 0.72 0.80 0.84 0.78 0.69 0.63 0.57 0.54 0.50 0.36 0.27 0.23 0.23 0.24 0.25 0.25 0.24 0.27 0.35 0.41", "r²SCAN, half a hole": "0.00 0.00 0.00 0.00 0.00 0.00 0.00 0.01 0.02 0.06 0.11 0.20 0.37 0.62 0.80 0.86 0.96 1.14 1.30 1.18 1.00 0.97 1.02 1.07 1.04 0.97 0.87 0.82 0.81 0.65 0.46 0.36 0.32 0.32 0.31 0.30 0.27 0.27 0.32 0.40 0.44", "LAK, whole hole": "0.00 0.00 0.00 0.00 0.00 0.00 0.00 0.00 0.01 0.05 0.12 0.24 0.51 1.00 1.34 1.32 1.20 1.18 1.11 0.92 0.71 0.67 0.74 0.78 0.76 0.67 0.61 0.55 0.51 0.50 0.39 0.28 0.23 0.23 0.24 0.25 0.24 0.24 0.26 0.32 0.40"}, "peaks_in_eV_(and_Mb)": {"r²SCAN, whole hole": "535.2 (1.35), 539.4 (0.84)", "r²SCAN, half a hole": "537.0 (1.30), 539.6 (1.08)", "LAK, whole hole": "535.2 (1.37), 539.6 (0.78)"}, "edge_eV": {"r²SCAN, whole hole": 533.54, "r²SCAN, half a hole": 533.69, "LAK, whole hole": 533.54}, "mean_energy_eV": {"r²SCAN, whole hole": 538.82, "r²SCAN, half a hole": 539.46, "LAK, whole hole": 538.77}}, "change_from_the_perfect_film_eV": {"edge": {"r²SCAN, whole hole": 1.78, "r²SCAN, half a hole": 2.09, "LAK, whole hole": 1.8}, "mean energy": {"r²SCAN, whole hole": 0.83, "r²SCAN, half a hole": 1.35, "LAK, whole hole": 0.8}}, "run_times": ["r²SCAN ground state, with core levels and field gradients, in VASP, 2 runs (161 to 162 atoms): 481 to 680 s each on 16 vCPUs (AMD EPYC, Intel Xeon).", "r²SCAN single point with a core hole, and its absorption at that density, in VASP, 2 runs (161 to 162 atoms): 1,540 to 2,462 s each on 16 vCPUs (AMD EPYC).", "r²SCAN single point with half a core hole, and its absorption at that density, in VASP, 2 runs (161 to 162 atoms): 1,765 to 2,531 s each on 16 vCPUs (AMD EPYC, Intel Xeon).", "LAK single point with a core hole, and its absorption at that density, in VASP, 2 runs (161 to 162 atoms): 1,944 to 2,290 s each on 16 vCPUs (Intel Xeon).", "LAK ground state, with core levels and field gradients, in VASP, 2 runs (161 to 162 atoms): 859 to 977 s each on 16 vCPUs (Intel Xeon)."]}